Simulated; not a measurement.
{"formula": "RbCeCr2O8", "space_group": "C2/m", "property": "refractive index and optical absorption", "method": {"name": "r²SCAN+U by independent particles, moved to HSE06's gap, without excitons, local fields, phonons or spin–orbit coupling", "program": "dft", "known_error": "We have no test on magnets, and in our tests on 54 other crystals with direct gaps over 1.2 eV, it missed the refractive index measured below the gap by 3% on average."}, "notes": ["Spin–orbit coupling, which is left out, splits a partly filled f shell, and may change the gap and this spectrum markedly.", "The onsets share the error of HSE06's gap. We have no test on such magnets, and in our tests on 44 magnetic insulators of 3d metals HSE06 missed the measured gap by 0.7 eV on average.", "The remaining notes are on the crystal's structure and ground state.", "In our tests on UO₂, CeO₂ and CeF₃, the gap in r²SCAN+U was about 1 to 3 eV too narrow (against the measured gaps in Chen and Kaltsoyannis, J. Phys. Chem. C 126, 11426, 2022; Lukens et al., Chemical Science, 2023; and Itoh et al., Journal of Luminescence, 2009).", "r²SCAN+U can choose the wrong magnetic order, or give one to a crystal that really has none."], "caution": "Some of these results are doubtful; see the notes after them.", "values": {"refractive_index_at_long_wavelengths": 1.94, "electronic_permittivity": 3.76, "refractive_index_at_589_nm": 2.0, "refractive_index_at_589_nm_by_polarisation": {"along b": 1.8, "perpendicular to the bc plane": 1.96, "along c": 2.19}, "birefringence_at_long_wavelengths": 0.212, "birefringence_at_589_nm": 0.393, "abbe_number": null, "onset_of_direct_absorption_at_1_per_μm_eV": 1.8, "onset_above_band_gap_eV": 0.0, "onset_of_direct_absorption_at_10_per_μm_eV": 1.87, "direct_absorption_at_589_nm_per_μm": 12, "efficiency_of_an_ideal_solar_cell_0.5_μm_thick_by_direct_absorption_percent": 19.6}, "structure": {"cell": {"a": 9.123, "b": 5.865, "c": 8.535, "beta": 93.92}, "sites": [["Rb", "2a", 0, 0, 0], ["Ce", "2c", 0, 0, 0.5], ["Cr", "4i", 0.3804, 0, 0.7216], ["O", "4i", 0.2537, 0, 0.574], ["O", "4i", 0.3093, 0, 0.8875], ["O", "8j", 0.0176, 0.2675, 0.2936]], "relaxed_in": "r²SCAN+U (U = 1 eV on Ce and 1 eV on Cr)", "starting_structure": "a calculated one from the Alexandria database"}, "ground_state": {"method": "r²SCAN+U", "program": "dft", "energy_above_hull_meV_per_atom": 59, "magnetic_order": "ferromagnetic", "kind_of_order_is_decided_in_this_method": false}, "notes_on_the_results": {"notes": ["Every transition is moved up by 1.55 eV, which makes the least direct gap 1.80 eV, as in HSE06. That is also its band gap. The spectrum's run in the DFT code moved the transitions up by 1.44 eV, and our own script moved them from there to HSE06's direct gap, keeping their dipoles and finding the change in ε₁ by the Kramers–Kronig relation.", "The transition across r²SCAN+U's least direct gap, at Γ, is weak: its Kane energy 2|p|²/m is 0.09 eV, as a mean over polarisations. The first transition at that point whose mean Kane energy is 1 eV or more lies 2.88 eV higher. But absorption is strong just above that gap, so the transition across the least direct gap doesn't describe the edge.", "Some polarisation reaches 1 per μm at 1.80 eV, and at 2.02 eV all of them do, a spread of 0.22 eV. The first polarisation lies along b and the last at 33° from a, 90° apart.", "Up to 9 eV, the mean ε₂, smoothed by 0.1 eV, has peaks of 2.0 at 2.0 eV, 5.3 at 5.2 eV, 3.8 at 6.3 eV and 5.5 at 8.3 eV.", "Light of 589 nm lies above the direct gap, so the index there is the real part of a complex one, which we haven't tested and which can change fast with the wavelength. The mean index doesn't rise from 656 nm to 486, where it is 2.23 and 1.63, so it has no Abbe number.", "The mean indices, the absorption, its onsets and the efficiency are from n and k averaged over the three principal polarisations, whose permittivities are the eigenvalues of the complex tensor. The electronic permittivity is the mean of those eigenvalues in the static limit, and so needn't be the mean index squared. At 589 nm the three polarisations have indices of 1.80, 1.95 and 2.24, and coefficients 4πk/λ of 11, 2.2 and 22 per μm. The principal polarisations aren't all linear here, so their indices differ from those of linear ones, which give the birefringence. The onsets that are given for single polarisations are for linear ones, which needn't be these. Where the polarisations differ much, a real film or powder can be far from their mean, depending on its grains' size and orientation.", "Sunlight (AM1.5G) offers 19.7 mA/cm² above the band gap of 1.80 eV, of which a film 500 nm thick on a mirror, with no reflection at its front, absorbs 14.3. With only the radiative loss of a perfect absorber with that gap, a film's efficiency would be 19.6%. That is as uncertain as the absorption near the edge.", "The shift exceeds the gap that it corrects, so the strength of the absorption near the edge is uncertain. Where that absorption is strong, the index is uncertain too, even at long wavelengths. In a magnet one shift for all transitions is crude, and those within an ion's own shell, which colour many such crystals, are missing. r²SCAN+U misplaces the f levels of Ce, so the transitions from or to them are unreliable.", "The remaining notes are on the crystal's structure and ground state.", "The magnetic order is undecided, since the lowest states are too close to rank with confidence."]}, "run_times": {"this_property": ["HSE06 single point with band energies, 3 runs (12 atoms, 36 k-points, spin-polarised): from 2.5 min (bands at 5 k-points) to 7.6 min (bands at 6 k-points) on 16 vCPUs (Intel Xeon), summing to 13 min.", "PBEsol+U single point (12 atoms, 16 k-points, spin-polarised): 25 s on 4 vCPUs (Intel Xeon).", "PBEsol+U single point (12 atoms, 16 k-points, spin-polarised): 6 s on 16 vCPUs (Intel Xeon).", "PBEsol+U search for the lowest filling of the orbitals (12 atoms, 16 k-points, spin-polarised, light settings): 34 s on 4 vCPUs (Intel Xeon).", "r²SCAN+U single point with independent-particle optics, 2 runs (12 atoms, 196 k-points, spin-polarised): 54 s (1 k-point for the optics, 37 empty bands) and 7.2 min (67 empty bands, k·p interpolation between the k-points) on 16 vCPUs (Intel Xeon).", "Together these used 5.7 vCPU-hours.", "Of these, the runs added for a hybrid functional (methods run: HSE06, PBEsol+U) used 3.5 vCPU-hours.", "Of these, the runs added for an absorption spectrum (methods run: r²SCAN+U) used 2.2 vCPU-hours.", "A calculation may also rest on runs that weren't added for it."]}}